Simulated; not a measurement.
{"formula": "CsBe2MnCl8", "space_group": "P-1", "property": "effective masses", "method": {"name": "r²SCAN+U+rVV10 without spin–orbit coupling or phonons, as the bare bands' conductivity masses, averaged over each edge's carriers at 300 K", "program": "The DFT code and BoltzTraP2 26.3.1", "known_error": "We have no test on magnets, whose masses depend strongly on the functional and the U."}, "notes": ["A carrier's mass is the harmonic mean over directions.", "The distance to the next band is the least at one k-point, among the states within 0.1 eV of the edge.", "A density-of-states mass is that of one band with both spins which would hold as many carriers.", "The moments are held in their order, which a real crystal may have lost at 300 K. Another order, even of nearly the same energy, can halve or double a heavy mass.", "These masses can depend strongly on the U, and with the same U two codes differed by a quarter in one of our tests. Real carriers in such a crystal may hop as small polarons, which are left out.", "Coordinates of k are in the reciprocal axes of the conventional cell.", "The remaining notes are on the crystal's structure and ground state.", "In our tests on five chlorides and bromides, the gap in r²SCAN with a U was up to 1.5 eV too narrow.", "r²SCAN+U+rVV10 can choose the wrong magnetic order, or give one to a crystal that really has none."], "caution": "Some of these results are doubtful; see the notes after them.", "values": {"electron_mass_mₑ": 2.8, "electron_masses_by_direction_mₑ": {"at 12° from [110]": 1.6, "at 14° from [10−1]": 2.9, "at 27° from the normal to the ac plane": 9.1}, "electron_density_of_states_mass_mₑ": 2.5, "effective_density_of_conduction_states_at_300_K_per_cm3": 9.7e+19, "conduction_bottom_at": "near k = (0.11, 0.4, −0.11)", "distance_to_the_next_conduction_band_of_its_spin_eV": "over 5", "distance_to_the_conduction_bottom_of_the_other_spin_eV": 2.95, "hole_mass_mₑ": 2.1, "hole_masses_by_direction_mₑ": {"at 24° from [11−1]": 1.1, "at 9° from [111]": 2.4, "at 27° from the normal to the bc plane": 8.2}, "hole_density_of_states_mass_mₑ": 1.6, "effective_density_of_valence_states_at_300_K_per_cm3": 5.1e+19, "valence_top_at": "zone-boundary point k = (0, 0, 0.5)", "distance_to_the_next_valence_band_of_its_spin_eV": 0.16, "distance_to_the_valence_top_of_the_other_spin_eV": 0.2}, "structure": {"cell": {"a": 5.944, "b": 5.964, "c": 9.583, "alpha": 74.83, "beta": 72.46, "gamma": 61.56}, "sites": [["Cs", "1a", 0, 0, 0], ["Be", "2i", 0.2289, 0.2374, 0.2718], ["Mn", "1h", 0.5, 0.5, 0.5], ["Cl", "2i", 0.1255, 0.4592, 0.6539], ["Cl", "2i", 0.22, 0.8952, 0.336], ["Cl", "2i", 0.3108, 0.323, 0.0577], ["Cl", "2i", 0.4689, 0.7667, 0.6527]], "relaxed_in": "r²SCAN+U+rVV10 (U = 1.7 eV on Mn)", "starting_structure": "a calculated one from the Alexandria database"}, "ground_state": {"method": "r²SCAN+U+rVV10", "program": "dft", "energy_above_hull_meV_per_atom": 52, "magnetic_order": "ferromagnetic", "kind_of_order_is_decided_in_this_method": false}, "notes_on_the_results": {"notes": ["Electrons, whose edge lies at a point near k = (0.11, 0.4, −0.11): 1.58 mₑ at 12° from [110], 2.90 at 14° from [10−1] and 9.09 at 27° from the normal to the ac plane, with a harmonic mean of 2.76. Their density-of-states mass, that of one band with both spins which would hold as many carriers as all their valleys do, is 2.47 mₑ. At the edge's own wavevector, the next band of its spin lies 6.31 eV higher. Among the states within 0.1 eV of the edge, that vertical distance falls to about 5.90 eV. The other spin's edge lies about 2.95 eV higher.", "The gap of these bands, 0.29 eV, is well under HSE06's, 1.14, but HSE06 can overstate the gaps of such compounds, so either may be the nearer.", "The real crystal may be a metal, without these band edges.", "The remaining notes are on the crystal's structure and ground state.", "The crystal's relaxation moved far from the starting structure.", "The crystal's relaxation began in space group R-3 with 12 atoms in the primitive cell, and didn't keep that symmetry.", "The magnetic order is undecided, since the lowest states are too close to rank with confidence."]}, "run_times": {"this_property": ["r²SCAN+U+rVV10 single point with band energies, 6 runs (12 atoms, 168 k-points, spin-polarised): from 28 s (bands at 1 k-point) to 1.7 min (bands at 266 k-points) on 16 vCPUs (Intel Xeon), summing to 4.6 min.", "BoltzTraP2, band interpolation and Boltzmann transport (12 atoms, 8 bands, 634 irreducible k-points): 15 s on 4 vCPUs (AMD EPYC).", "Together these used 75 vCPU-minutes."]}}